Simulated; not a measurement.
{"material": "P6₃/mmc Zr₃Al₃C₅(0001) on C2/m TaSb₂(20-1)", "family": "joints between two conductors", "design": {"substrate": "TaSb2", "film": "Zr3Al3C5", "fit": 1}, "method": "One abrupt interface between two stoichiometric slabs in vacuum, at 0 K, with the film strained to the substrate. Indices are on the axes of each space group's standard setting. Each crystal was relaxed beforehand in r²SCAN+rVV10 in VASP. The learned potential PET-MAD ranked its faces and endings, and with D3 chose the arrangement, and but for magnetic metals and some other magnets set the film's thinning and inner displacements and each slab's far face, which DFT holds as they are. r²SCAN+rVV10 in our DFT code (PAW, 480 eV, dipole correction) relaxed up to 6 Å on each side of the interface, and the same atoms of each slab alone, for up to three pairs of endings. The values are those of the pair with the highest work of separation less the cost of its two cuts, which is the potential's less what the bare slabs gain in DFT.", "check_against_measurements": {"summary": "The works were compared with published values for 30 pairs. The 6 pairs of solid elements, whose values rest on estimated surface energies, were 0.27 J/m² off (root mean square), but the 24 of a metal on a carbide, nitride or boride, mostly measured as liquid drops and then raised by 28% (the median by which the solid metals' calculated surface energies exceed their liquids' measured surface tensions), were 1.3 J/m² too high on average, and their differences hardly beat predicting none (1.15 against 1.26 J/m²). The work functions of 41 faces, nearly all of elements, were 0.31 eV off, and 0.11 eV too low on average. Works between other compounds, and the distance, are unchecked. About a fifth of the library was added after this comparison: most of its magnets, ordered alloys and semimetals, every crystal of over 24 atoms, and those with Pr, Nd or a noble gas.", "properties": {"work of separation": {"bar": "missed, with an error in a change of 1.18 J/m², against a bar of 0.45 and 1.44 for predicting no change", "least_change_taken_as_resolved": "1.45 J/m²"}, "contact potential": {"bar": "missed, with an error in a change of 0.41 eV, against a bar of 0.30 and 0.82 for predicting no change", "least_change_taken_as_resolved": "0.45 eV"}}}, "warnings": ["Nothing tests how far the two crystals would react in time, or whether this interface could be grown. Other faces, endings or oxygen contents can give very different values."], "caution": "Some of these results are doubtful; see the notes after them.", "substrate": {"formula": "TaSb2", "space_group": "C2/m", "lattice_lengths_A": [10.245, 3.672, 8.328], "face": "(20-1)", "cells_in_the_ending": 1, "outer_planes_before_relaxing": "Sb, Sb at 0.3 Å, Ta at 1.0 Å, Ta at 2.1 Å", "on_the_relaxed_bare_face": "each element's outermost atom lies at a depth of 0.0 Å for Sb and 1.0 Å for Ta", "bare_work_function_eV": 4.89}, "film": {"formula": "Zr3Al3C5", "space_group": "P6_3/mmc", "lattice_lengths_A": [3.344, 3.344, 27.586], "face": "(0001)", "cells_in_the_ending": 1, "outer_planes_before_relaxing": "Al, C at 0.7 Å, Zr at 2.3 Å", "on_the_relaxed_bare_face": "each element's outermost atom lies at a depth of 0.0 Å for Al, 0.5 Å for C and 2.2 Å for Zr", "note": "The lattice lengths are the unstrained crystal's, and the bare levels the strained film's.", "bare_work_function_eV": 2.84}, "fit": "11 cells of Zr₃Al₃C₅(0001) on 4 of TaSb₂(20-1), with [14-50] along [1-32], in 106.3 Å² and 193 atoms; the film is strained by +3.3% and −3.5% in the plane and +0.2% along its normal", "values": {"work_of_separation_J_per_m2": 2.01, "shortest_distance_across_A": 2.65, "contact_potential_eV": -2.05}, "standard_errors": {}, "definitions": {"work_of_separation_J_per_m2": "The energy to part the interface into two relaxed slabs, with the film still strained.", "shortest_distance_across_A": "The shortest distance between an atom of the substrate and one of the film.", "contact_potential_eV": "The film's work function less the substrate's, on the bare faces that join."}, "search": ["the learned potential PET-MAD, with D3's dispersion, relaxed 32 placings of 2 pairs of endings, and has a work of separation of 2.00 J/m² for this one", "TaSb₂ ends, before relaxing and in one cell of its face, in Sb, Sb at 0.3 Å, Ta at 1.0 Å, Ta at 2.1 Å", "Zr₃Al₃C₅ ends, before relaxing and in one cell of its face, in Al, C at 0.7 Å, Zr at 2.3 Å"], "other_endings": ["in the same DFT with Zr₃Al₃C₅ ending in AlC, Al at 2.0 Å, C at 2.7 Å, which ranks 1.46 J/m² behind: contact potential −0.49 eV and work of separation 0.55 J/m², with a bare work function of 4.39 eV for Zr₃Al₃C₅ and C–Sb nearest across (its joined cell's furthest atom, of Sb, moved 0.38 Å)"], "bonding": "shortest distance across 2.65 Å (Al–Sb, the film's atom first); contacts within 1.17 times their covalent radii and 0.7 Å of both atoms' shortest: Al–Sb 7.5 per nm² at 2.65–2.80 Å, Al–Ta 1.9 per nm² at 3.26–3.30 Å", "structure": {"cell_A": [[-5.508, 7.234, 0.0], [-9.18, -7.234, 0.0], [0.0, 0.0, 40.96]], "symbols": "Sb Sb Ta Ta Sb Sb Sb Sb Ta Ta Sb Sb Sb Sb Ta Ta Sb Sb Sb Sb Ta Ta Sb Sb Sb Sb Ta Ta Sb Sb Sb Sb Ta Ta Sb Sb Sb Sb Ta Ta Sb Sb Sb Sb Ta Ta Sb Sb Sb Sb Ta Ta Sb Sb Sb Sb Ta Ta Sb Sb Sb Sb Ta Ta Sb Sb Sb Sb Ta Ta Sb Sb Al C Al C Zr C Zr C Zr C Al Al C Al C Zr C Zr C Zr C Al Al C Al C Zr C Zr C Zr C Al Al C Al C Zr C Zr C Zr C Al Al C Al C Zr C Zr C Zr C Al Al C Al C Zr C Zr C Zr C Al Al C Al C Zr C Zr C Zr C Al Al C Al C Zr C Zr C Zr C Al Al C Al C Zr C Zr C Zr C Al Al C Al C Zr C Zr C Zr C Al Al C Al C Zr C Zr C Zr C Al", "substrate_atoms": 72, "positions_from_the_learned_potential_A": [[-5.51, -0.73, 6.67], [-11.02, 2.45, 6.91], [-3.68, -2.67, 7.78], [-11.02, 0.16, 8.84], [-9.19, 2.24, 9.39], [-5.51, -1.88, 9.82], [-3.67, -0.03, 11.76], [-9.18, 3.08, 12.08], [-5.51, -2.08, 12.72], [-9.18, 0.8, 13.86], [-11.02, 2.88, 14.5], [-3.67, -1.25, 14.82], [-9.2, 0.64, 16.77], [-5.55, -3.51, 17.15], [-3.69, -1.46, 17.73], [-11.05, 1.52, 18.89], [-9.14, 3.48, 19.66], [-5.54, -0.66, 19.83], [-1.84, -0.73, 6.67], [-7.35, 2.45, 6.91], [-5.51, 4.56, 7.78], [-7.35, 0.16, 8.84], [-5.51, 2.24, 9.39], [-7.35, 5.35, 9.82], [-5.51, 7.21, 11.76], [-5.51, 3.08, 12.08], [-7.34, 5.16, 12.72], [-5.51, 0.8, 13.86], [-7.34, 2.88, 14.5], [-5.51, 5.99, 14.82], [-5.52, 0.62, 16.75], [-7.33, 3.73, 17.16], [-5.49, 5.79, 17.76], [-7.3, 1.43, 18.8], [-5.5, 3.55, 19.72], [-1.89, -0.55, 19.79], [-12.86, -0.73, 6.67], [-3.68, 2.45, 6.91], [-11.02, -2.67, 7.78], [-3.68, 0.16, 8.84], [-1.84, 2.24, 9.39], [-12.85, -1.88, 9.82], [-11.02, -0.03, 11.76], [-11.02, -4.15, 12.08], [-12.85, -2.08, 12.72], [-1.84, 0.8, 13.86], [-3.67, 2.88, 14.5], [-11.02, -1.25, 14.82], [-1.85, 0.61, 16.77], [-3.66, 3.71, 17.16], [-10.99, -1.46, 17.76], [-3.72, 1.41, 18.8], [-11.02, -3.85, 19.65], [-12.74, -0.58, 19.86], [-9.19, -0.73, 6.67], [-9.18, -4.78, 6.91], [-7.35, -2.67, 7.78], [-9.18, -7.08, 8.84], [-7.35, -5.0, 9.39], [-9.18, -1.88, 9.82], [-7.34, -0.03, 11.76], [-7.34, -4.15, 12.08], [-9.18, -2.08, 12.72], [-12.85, 0.8, 13.86], [-9.18, -4.35, 14.5], [-7.34, -1.25, 14.82], [-12.82, 0.61, 16.79], [-9.16, -3.55, 17.18], [-7.37, -1.44, 17.73], [-9.15, -5.88, 18.86], [-7.44, -3.7, 19.75], [-9.18, -0.5, 19.76], [-4.48, 2.88, 34.29], [-3.56, 1.17, 34.09], [-3.57, 1.16, 32.13], [-4.46, 2.91, 31.25], [-5.51, 1.39, 29.82], [-3.57, 1.15, 28.56], [-4.46, 2.91, 27.16], [-5.53, 1.36, 25.79], [-3.59, 1.12, 24.52], [-4.46, 2.87, 22.99], [-5.5, 1.32, 22.21], [-7.48, 1.57, 34.29], [-6.56, -0.14, 34.09], [-6.57, -0.15, 32.13], [-7.47, 1.59, 31.25], [-8.51, 0.07, 29.82], [-6.58, -0.16, 28.56], [-7.47, 1.59, 27.16], [-8.53, 0.05, 25.77], [-6.59, -0.21, 24.51], [-7.45, 1.58, 22.91], [-8.55, 0.01, 22.26], [-10.49, 0.25, 34.29], [-9.57, -1.46, 34.09], [-9.58, -1.47, 32.13], [-10.47, 0.28, 31.25], [-11.52, -1.24, 29.82], [-9.58, -1.48, 28.56], [-10.48, 0.27, 27.15], [-11.54, -1.27, 25.78], [-9.6, -1.52, 24.51], [-10.49, 0.28, 23.0], [-11.58, -1.26, 22.23], [-1.64, 0.91, 34.29], [-6.23, 6.44, 34.09], [-6.24, 6.42, 32.13], [-1.63, 0.93, 31.25], [-2.67, -0.58, 29.82], [-6.24, 6.41, 28.56], [-1.62, 0.93, 27.16], [-2.69, -0.62, 25.79], [-6.25, 6.38, 24.49], [-1.63, 0.96, 23.0], [-2.67, -0.62, 22.28], [-4.65, -0.41, 34.29], [-3.73, -2.11, 34.09], [-3.73, -2.12, 32.13], [-4.63, -0.38, 31.25], [-5.67, -1.9, 29.82], [-3.74, -2.14, 28.56], [-4.63, -0.39, 27.17], [-5.7, -1.93, 25.78], [-3.76, -2.17, 24.5], [-4.6, -0.38, 23.04], [-5.69, -1.91, 22.24], [-7.65, -1.72, 34.29], [-6.73, -3.43, 34.09], [-6.74, -3.44, 32.13], [-7.63, -1.7, 31.25], [-8.68, -3.21, 29.82], [-6.74, -3.45, 28.56], [-7.64, -1.7, 27.16], [-8.7, -3.24, 25.78], [-6.76, -3.49, 24.47], [-7.62, -1.7, 23.02], [-8.66, -3.24, 22.2], [-10.65, -3.04, 34.29], [-9.74, -4.74, 34.09], [-9.74, -4.76, 32.13], [-10.64, -3.01, 31.25], [-2.5, 2.71, 29.82], [-9.75, -4.77, 28.56], [-10.64, -3.01, 27.16], [-2.52, 2.68, 25.78], [-9.76, -4.8, 24.48], [-10.63, -2.99, 22.95], [-2.54, 2.68, 22.23], [-13.49, -1.06, 34.29], [-12.57, -2.77, 34.09], [-3.4, 4.45, 32.13], [-13.48, -1.04, 31.25], [-5.34, 4.68, 29.82], [-3.41, 4.44, 28.56], [-13.48, -1.04, 27.15], [-5.36, 4.64, 25.78], [-3.43, 4.41, 24.49], [-13.54, -1.06, 23.02], [-5.4, 4.61, 22.24], [-7.32, 4.85, 34.29], [-6.4, 3.15, 34.09], [-6.4, 3.14, 32.13], [-7.3, 4.88, 31.25], [-8.34, 3.36, 29.82], [-6.41, 3.12, 28.56], [-7.3, 4.88, 27.16], [-8.37, 3.32, 25.78], [-6.44, 3.08, 24.5], [-7.31, 4.86, 23.03], [-8.36, 3.35, 22.22], [-4.81, -3.7, 34.29], [-9.4, 1.83, 34.09], [-9.41, 1.82, 32.13], [-4.8, -3.67, 31.25], [-11.35, 2.05, 29.82], [-9.41, 1.81, 28.56], [-4.8, -3.68, 27.16], [-11.37, 2.01, 25.77], [-9.47, 1.78, 24.48], [-4.81, -3.67, 22.98], [-11.35, 2.02, 22.1], [-7.82, -5.01, 34.29], [-12.41, 0.52, 34.09], [-12.41, 0.51, 32.13], [-7.8, -4.98, 31.25], [-8.85, -6.5, 29.82], [-12.42, 0.49, 28.56], [-7.8, -4.99, 27.15], [-8.87, -6.53, 25.78], [-12.46, 0.47, 24.45], [-7.79, -5.01, 22.97], [-8.91, -6.5, 22.13]], "relaxed_positions_A": [[-5.51, -0.73, 6.67], [-11.02, 2.45, 6.91], [-3.68, -2.67, 7.78], [-11.02, 0.16, 8.84], [-9.19, 2.24, 9.39], [-5.51, -1.88, 9.82], [-3.67, -0.03, 11.76], [-9.18, 3.08, 12.08], [-5.51, -2.08, 12.72], [-9.18, 0.8, 13.86], [-11.02, 2.88, 14.5], [-3.67, -1.25, 14.82], [-9.18, 0.65, 16.79], [-5.53, -3.5, 17.18], [-3.69, -1.44, 17.77], [-11.03, 1.51, 18.91], [-9.13, 3.48, 19.7], [-5.55, -0.67, 19.83], [-1.84, -0.73, 6.67], [-7.35, 2.45, 6.91], [-5.51, 4.56, 7.78], [-7.35, 0.16, 8.84], [-5.51, 2.24, 9.39], [-7.35, 5.35, 9.82], [-5.51, 7.21, 11.76], [-5.51, 3.08, 12.08], [-7.34, 5.16, 12.72], [-5.51, 0.8, 13.86], [-7.34, 2.88, 14.5], [-5.51, 5.99, 14.82], [-5.51, 0.63, 16.78], [-7.32, 3.74, 17.17], [-5.47, 5.78, 17.8], [-7.29, 1.45, 18.86], [-5.5, 3.54, 19.75], [-1.87, -0.54, 19.83], [-12.86, -0.73, 6.67], [-3.68, 2.45, 6.91], [-11.02, -2.67, 7.78], [-3.68, 0.16, 8.84], [-1.84, 2.24, 9.39], [-12.85, -1.88, 9.82], [-11.02, -0.03, 11.76], [-11.02, -4.15, 12.08], [-12.85, -2.08, 12.72], [-1.84, 0.8, 13.86], [-3.67, 2.88, 14.5], [-11.02, -1.25, 14.82], [-1.83, 0.6, 16.79], [-3.62, 3.72, 17.18], [-10.97, -1.43, 17.79], [-3.68, 1.41, 18.84], [-11.03, -3.89, 19.69], [-12.72, -0.56, 19.87], [-9.19, -0.73, 6.67], [-9.18, -4.78, 6.91], [-7.35, -2.67, 7.78], [-9.18, -7.08, 8.84], [-7.35, -5.0, 9.39], [-9.18, -1.88, 9.82], [-7.34, -0.03, 11.76], [-7.34, -4.15, 12.08], [-9.18, -2.08, 12.72], [-12.85, 0.8, 13.86], [-9.18, -4.35, 14.5], [-7.34, -1.25, 14.82], [-12.83, 0.61, 16.81], [-9.14, -3.54, 17.22], [-7.36, -1.42, 17.75], [-9.14, -5.88, 18.91], [-7.4, -3.73, 19.79], [-9.15, -0.49, 19.8], [-4.5, 2.85, 34.36], [-3.58, 1.15, 34.16], [-3.59, 1.14, 32.19], [-4.49, 2.88, 31.31], [-5.53, 1.36, 29.88], [-3.6, 1.12, 28.63], [-4.48, 2.89, 27.23], [-5.54, 1.34, 25.86], [-3.6, 1.11, 24.6], [-4.46, 2.86, 23.07], [-5.51, 1.33, 22.3], [-7.51, 1.54, 34.36], [-6.59, -0.17, 34.16], [-6.59, -0.18, 32.19], [-7.49, 1.56, 31.31], [-8.53, 0.05, 29.88], [-6.6, -0.19, 28.63], [-7.49, 1.56, 27.22], [-8.55, 0.03, 25.84], [-6.59, -0.23, 24.58], [-7.46, 1.57, 22.95], [-8.56, -0.02, 22.33], [-10.51, 0.22, 34.36], [-9.59, -1.48, 34.16], [-9.6, -1.5, 32.19], [-10.49, 0.25, 31.31], [-11.54, -1.27, 29.88], [-9.6, -1.51, 28.63], [-10.5, 0.25, 27.22], [-11.55, -1.29, 25.84], [-9.62, -1.53, 24.58], [-10.51, 0.25, 23.06], [-11.59, -1.27, 22.28], [-1.66, 0.88, 34.36], [-6.25, 6.41, 34.16], [-6.26, 6.4, 32.19], [-1.65, 0.91, 31.31], [-2.69, -0.61, 29.88], [-6.27, 6.39, 28.63], [-1.63, 0.91, 27.23], [-2.7, -0.63, 25.86], [-6.26, 6.38, 24.56], [-1.65, 0.94, 23.07], [-2.68, -0.63, 22.35], [-4.67, -0.43, 34.36], [-3.75, -2.14, 34.16], [-3.76, -2.15, 32.19], [-4.65, -0.41, 31.31], [-5.7, -1.93, 29.88], [-3.76, -2.16, 28.63], [-4.65, -0.41, 27.24], [-5.71, -1.94, 25.85], [-3.77, -2.19, 24.57], [-4.61, -0.39, 23.09], [-5.7, -1.91, 22.29], [-7.67, -1.75, 34.36], [-6.75, -3.46, 34.16], [-6.76, -3.47, 32.19], [-7.66, -1.72, 31.31], [-8.7, -3.24, 29.88], [-6.77, -3.48, 28.63], [-7.65, -1.73, 27.23], [-8.71, -3.26, 25.85], [-6.77, -3.51, 24.54], [-7.62, -1.72, 23.08], [-8.65, -3.25, 22.26], [-10.68, -3.07, 34.36], [-9.76, -4.77, 34.16], [-9.77, -4.78, 32.19], [-10.66, -3.04, 31.31], [-2.53, 2.68, 29.88], [-9.77, -4.79, 28.63], [-10.65, -3.03, 27.22], [-2.53, 2.67, 25.85], [-9.77, -4.82, 24.54], [-10.62, -3.01, 22.98], [-2.55, 2.65, 22.29], [-13.51, -1.09, 34.36], [-12.6, -2.8, 34.16], [-3.42, 4.42, 32.19], [-13.5, -1.07, 31.31], [-5.36, 4.65, 29.88], [-3.43, 4.41, 28.63], [-13.49, -1.06, 27.22], [-5.37, 4.62, 25.85], [-3.45, 4.4, 24.55], [-13.54, -1.07, 23.06], [-5.4, 4.58, 22.31], [-7.34, 4.83, 34.36], [-6.42, 3.12, 34.16], [-6.43, 3.11, 32.19], [-7.32, 4.85, 31.31], [-8.37, 3.34, 29.88], [-6.43, 3.1, 28.63], [-7.31, 4.85, 27.23], [-8.38, 3.31, 25.85], [-6.45, 3.07, 24.57], [-7.31, 4.85, 23.09], [-8.39, 3.35, 22.29], [-4.84, -3.72, 34.36], [-9.42, 1.8, 34.16], [-9.43, 1.79, 32.19], [-4.82, -3.7, 31.31], [-11.37, 2.02, 29.88], [-9.44, 1.78, 28.63], [-4.82, -3.7, 27.22], [-11.38, 2.0, 25.84], [-9.49, 1.77, 24.53], [-4.84, -3.68, 23.04], [-11.36, 2.0, 22.12], [-7.84, -5.04, 34.36], [-12.43, 0.49, 34.16], [-12.44, 0.48, 32.19], [-7.82, -5.01, 31.31], [-8.87, -6.53, 29.88], [-12.44, 0.47, 28.63], [-7.81, -5.01, 27.22], [-8.88, -6.54, 25.84], [-12.47, 0.46, 24.5], [-7.81, -5.02, 23.03], [-8.94, -6.48, 22.15]], "largest_force_eV_per_A": 0.049}, "notes_on_the_results": {"warnings": ["TaSb₂ has few states at its Fermi level, which its faces, strain or doping can therefore move, and it's calculated without spin–orbit coupling.", "Zr₃Al₃C₅ has few states at its Fermi level, which its faces, strain or doping can therefore move, and it's calculated without spin–orbit coupling."]}, "run_times": ["structure search with the learned potential PET-MAD and D3 (193 atoms): 317 s on 16 vCPUs (AMD EPYC).", "r²SCAN+rVV10 relaxation of a slab in our DFT code, 5 runs (72 to 193 atoms): 207 to 1,014 s each on 16 vCPUs (Intel Xeon).", "r²SCAN+rVV10 single point of a slab in our DFT code, 2 runs (193 atoms): 466 to 701 s each on 60 vCPUs (AMD EPYC).", "r²SCAN+rVV10 single point of a slab in our DFT code, 3 runs (72 to 121 atoms): 333 to 552 s each on 16 vCPUs (Intel Xeon)."]}